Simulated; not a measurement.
{"formula": "MgV5O12", "space_group": "P1", "property": "infrared spectrum", "method": {"name": "r²SCAN+U (U = 1 eV on V), from the harmonic vibrations at Γ and the Born charges, with those charges from Berry phases, and with the electronic permittivity in HSE06", "program": "dft", "known_error": "In our tests of r²SCAN on 200 measured infrared and Raman lines of 41 crystals, half of the frequencies were within 1.6% and nine in ten within 7%, soft ones worst, but no intensity was compared with a measurement; none of those tests was on a magnet."}, "notes": ["In our tests HSE06's electronic permittivity was 5% below the measured one in MnO, and 7 to 25% below PBEsol+U's in four oxides.", "By symmetry, the optical modes are 51A, seen in both Raman and infrared spectra.", "Only a few kinds of bond are examined in naming a mode's motion, so it may also stretch others.", "The lines are at their harmonic, transverse frequencies. Stability away from Γ wasn't calculated. Intensities are areas, averaged over directions and for a mole of the formula as it's written. A relative one has the largest as 100. Only the main shares of the kinetic energy are given.", "The remaining notes are on the crystal's structure and ground state.", "In our tests on oxides, the gap in r²SCAN with a U missed measured ones by 0.5 eV on average, and was about as often too wide as too narrow.", "r²SCAN+U can choose the wrong magnetic order, or give one to a crystal that really has none."], "caution": "The crystal's structure or ground state is in some doubt; see the notes after the results.", "structure": {"cell": {"a": 5.759, "b": 6.671, "c": 6.746, "alpha": 84.26, "beta": 74.37, "gamma": 75.23}, "sites": [["Mg", "1a", 0.0012, 0.0007, -0.0016], ["V", "1a", 0.4837, 0.8338, 0.1691], ["V", "1a", 0.4937, 0.3066, 0.2852], ["V", "1a", 0.5095, 0.705, 0.692], ["V", "1a", 0.9873, 0.1231, 0.4793], ["V", "1a", 0.9985, 0.5304, 0.8775], ["O", "1a", 0.0074, 0.3041, 0.9968], ["O", "1a", 0.1409, 0.9596, 0.2599], ["O", "1a", 0.2041, 0.2918, 0.4303], ["O", "1a", 0.3023, 0.541, 0.7409], ["O", "1a", 0.4032, 0.8793, 0.8807], ["O", "1a", 0.4739, 0.5433, 0.1648], ["O", "1a", 0.5274, 0.8135, 0.4586], ["O", "1a", 0.6072, 0.1014, 0.1226], ["O", "1a", 0.6912, 0.2736, 0.4476], ["O", "1a", 0.8071, 0.5593, 0.7059], ["O", "1a", 0.8736, 0.7256, 0.0451], ["O", "1a", 0.993, 0.9945, 0.7006]], "relaxed_in": "r²SCAN+U (U = 1 eV on V)", "starting_structure": "a calculated one from the Materials Project"}, "values": {"infrared_active_lines": 51, "strongest_line_cm-1": 667, "its_intensity_km_per_mol": 5801, "total_intensity_km_per_mol": 22989, "highest_polar_longitudinal_frequency_cm-1": 1041, "lines": [{"frequency_cm-1": 78, "symmetry": "A", "relative_intensity": 0, "raman_active": true, "kinetic_energy": "O 61%, V 38%"}, {"frequency_cm-1": 82, "symmetry": "A", "relative_intensity": 0, "raman_active": true, "kinetic_energy": "O 81%, V 18%"}, {"frequency_cm-1": 94, "symmetry": "A", "relative_intensity": 0, "raman_active": true, "kinetic_energy": "O 55%, V 44%"}, {"frequency_cm-1": 126, "symmetry": "A", "relative_intensity": 0, "raman_active": true, "kinetic_energy": "O 75%, V 25%"}, {"frequency_cm-1": 136, "symmetry": "A", "relative_intensity": 0, "raman_active": true, "kinetic_energy": "O 54%, V 39%"}, {"frequency_cm-1": 145, "symmetry": "A", "relative_intensity": 0, "raman_active": true, "kinetic_energy": "O 54%, V 44%"}, {"frequency_cm-1": 165, "symmetry": "A", "relative_intensity": 0, "raman_active": true, "kinetic_energy": "O 47%, V 35%, Mg 17%"}, {"frequency_cm-1": 171, "symmetry": "A", "relative_intensity": 0, "raman_active": true, "kinetic_energy": "O 52%, V 45%"}, {"frequency_cm-1": 185, "symmetry": "A", "relative_intensity": 0, "raman_active": true, "kinetic_energy": "O 65%, V 26%"}, {"frequency_cm-1": 190, "symmetry": "A", "relative_intensity": 0, "raman_active": true, "kinetic_energy": "O 67%, V 30%"}, {"frequency_cm-1": 194, "symmetry": "A", "relative_intensity": 0, "raman_active": true, "kinetic_energy": "O 57%, V 34%"}, {"frequency_cm-1": 197, "symmetry": "A", "relative_intensity": 2, "raman_active": true, "kinetic_energy": "V 48%, O 41%"}, {"frequency_cm-1": 205, "symmetry": "A", "relative_intensity": 0, "raman_active": true, "kinetic_energy": "O 58%, V 34%"}, {"frequency_cm-1": 220, "symmetry": "A", "relative_intensity": 0, "raman_active": true, "kinetic_energy": "O 72%, V 22%"}, {"frequency_cm-1": 221, "symmetry": "A", "relative_intensity": 0, "raman_active": true, "kinetic_energy": "O 58%, V 36%"}, {"frequency_cm-1": 236, "symmetry": "A", "relative_intensity": 0, "raman_active": true, "kinetic_energy": "O 74%, V 23%"}, {"frequency_cm-1": 246, "symmetry": "A", "relative_intensity": 0, "raman_active": true, "kinetic_energy": "O 73%, Mg 17%"}, {"frequency_cm-1": 265, "symmetry": "A", "relative_intensity": 1, "raman_active": true, "kinetic_energy": "O 69%, Mg 19%"}, {"frequency_cm-1": 274, "symmetry": "A", "relative_intensity": 0, "raman_active": true, "kinetic_energy": "O 76%"}, {"frequency_cm-1": 285, "symmetry": "A", "relative_intensity": 2, "raman_active": true, "kinetic_energy": "O 77%, V 17%"}, {"frequency_cm-1": 291, "symmetry": "A", "relative_intensity": 2, "raman_active": true, "kinetic_energy": "O 85%"}, {"frequency_cm-1": 299, "symmetry": "A", "relative_intensity": 0, "raman_active": true, "kinetic_energy": "O 86%"}, {"frequency_cm-1": 311, "symmetry": "A", "relative_intensity": 2, "raman_active": true, "kinetic_energy": "V 52%, O 44%"}, {"frequency_cm-1": 331, "symmetry": "A", "relative_intensity": 0, "raman_active": true, "kinetic_energy": "O 78%, V 22%"}, {"frequency_cm-1": 336, "symmetry": "A", "relative_intensity": 4, "raman_active": true, "kinetic_energy": "O 71%, Mg 15%"}, {"frequency_cm-1": 342, "symmetry": "A", "relative_intensity": 2, "raman_active": true, "kinetic_energy": "O 61%, V 21%, Mg 17%"}, {"frequency_cm-1": 344, "symmetry": "A", "relative_intensity": 0, "raman_active": true, "kinetic_energy": "O 81%"}, {"frequency_cm-1": 360, "symmetry": "A", "relative_intensity": 0, "raman_active": true, "kinetic_energy": "O 64%, V 27%"}, {"frequency_cm-1": 364, "symmetry": "A", "relative_intensity": 14, "raman_active": true, "kinetic_energy": "O 54%, V 31%"}, {"frequency_cm-1": 380, "symmetry": "A", "relative_intensity": 3, "raman_active": true, "kinetic_energy": "O 66%, V 29%"}, {"frequency_cm-1": 387, "symmetry": "A", "relative_intensity": 9, "raman_active": true, "kinetic_energy": "Mg 61%, O 27%"}, {"frequency_cm-1": 393, "symmetry": "A", "relative_intensity": 2, "raman_active": true, "kinetic_energy": "O 94%"}, {"frequency_cm-1": 401, "symmetry": "A", "relative_intensity": 2, "raman_active": true, "kinetic_energy": "O 93%"}, {"frequency_cm-1": 429, "symmetry": "A", "relative_intensity": 4, "raman_active": true, "kinetic_energy": "O 83%"}, {"frequency_cm-1": 461, "symmetry": "A", "relative_intensity": 8, "raman_active": true, "kinetic_energy": "O 74%, V 26%"}, {"frequency_cm-1": 494, "symmetry": "A", "relative_intensity": 5, "raman_active": true, "kinetic_energy": "O 80%, V 20%", "motion": "stretches V–O"}, {"frequency_cm-1": 531, "symmetry": "A", "relative_intensity": 0, "raman_active": true, "kinetic_energy": "O 67%, V 33%"}, {"frequency_cm-1": 554, "symmetry": "A", "relative_intensity": 5, "raman_active": true, "kinetic_energy": "V 53%, O 47%", "motion": "stretches V–O"}, {"frequency_cm-1": 577, "symmetry": "A", "relative_intensity": 4, "raman_active": true, "kinetic_energy": "O 74%, V 26%", "motion": "stretches V–O"}, {"frequency_cm-1": 602, "symmetry": "A", "relative_intensity": 0, "raman_active": true, "kinetic_energy": "V 66%, O 34%", "motion": "stretches V–O"}, {"frequency_cm-1": 667, "symmetry": "A", "relative_intensity": 100, "raman_active": true, "kinetic_energy": "O 80%, V 20%", "motion": "stretches V–O"}, {"frequency_cm-1": 701, "symmetry": "A", "relative_intensity": 64, "raman_active": true, "kinetic_energy": "O 73%, V 27%", "motion": "stretches V–O"}, {"frequency_cm-1": 748, "symmetry": "A", "relative_intensity": 20, "raman_active": true, "kinetic_energy": "O 70%, V 30%", "motion": "stretches V–O"}, {"frequency_cm-1": 778, "symmetry": "A", "relative_intensity": 51, "raman_active": true, "kinetic_energy": "O 69%, V 31%", "motion": "stretches V–O"}, {"frequency_cm-1": 810, "symmetry": "A", "relative_intensity": 9, "raman_active": true, "kinetic_energy": "O 72%, V 28%", "motion": "stretches V–O"}, {"frequency_cm-1": 833, "symmetry": "A", "relative_intensity": 10, "raman_active": true, "kinetic_energy": "O 83%, V 17%", "motion": "stretches V–O"}, {"frequency_cm-1": 860, "symmetry": "A", "relative_intensity": 16, "raman_active": true, "kinetic_energy": "O 78%, V 22%", "motion": "stretches V–O"}, {"frequency_cm-1": 905, "symmetry": "A", "relative_intensity": 17, "raman_active": true, "kinetic_energy": "O 75%, V 24%", "motion": "stretches V–O"}, {"frequency_cm-1": 917, "symmetry": "A", "relative_intensity": 2, "raman_active": true, "kinetic_energy": "O 90%", "motion": "stretches V–O"}, {"frequency_cm-1": 944, "symmetry": "A", "relative_intensity": 17, "raman_active": true, "kinetic_energy": "O 77%, V 23%", "motion": "stretches V–O"}, {"frequency_cm-1": 984, "symmetry": "A", "relative_intensity": 9, "raman_active": true, "kinetic_energy": "O 80%, V 20%", "motion": "stretches V–O"}]}, "ground_state": {"method": "r²SCAN+U", "program": "dft", "energy_above_hull_meV_per_atom": 43, "magnetic_order": "ferromagnetic", "kind_of_order_is_decided_in_this_method": false}, "notes_on_the_results": {"notes": ["The Born charges, as means over directions and each element's atoms, are 2.62 for Mg, 4.11 for V and −1.93 for O. A line's dipole needn't follow from the mean Born charges, since their principal values run from 2.17 to 6.07 for V and from −7.72 to −0.31 for O.", "The remaining notes are on the crystal's structure and ground state.", "The magnetic order is undecided, since the lowest states are too close to rank with confidence.", "The gap depends on the order: in r²SCAN+U and on the same k-points, another state, with opposed spins and no net moment, has a gap that is 0.06 eV wider."]}, "run_times": {"this_property": ["r²SCAN+U finite-difference Γ-point phonons with their ground state (18 atoms, 175 k-points, spin-polarised): 47 min on 16 vCPUs (AMD EPYC).", "r²SCAN+U single point with Berry-phase polarisation, 109 runs (18 atoms, 252 k-points, spin-polarised): 39 s to 2.5 min each on 16 vCPUs, summing to 2.1 h.", "HSE06 single point (18 atoms, 36 k-points, spin-polarised): 6.3 min on 16 vCPUs (AMD EPYC).", "HSE06 DFPT permittivity and Born charges with their ground state (18 atoms, 36 k-points, further k-points of its own for the field's response, spin-polarised): 5.7 min on 32 vCPUs (AMD EPYC).", "Together these used 50 vCPU-hours."]}}